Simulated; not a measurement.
{"material": "amorphous SiO₂/largely crystalline HfO₂ with an oxide layer of 75% Ge and 25% In", "family": "dipole layers between amorphous silica and largely crystalline hafnia", "design": {"dopant": "In", "codopant": "Ge", "share": 75}, "added_cations_1e14_per_cm2": {"Ge": 5.44, "In": 1.81}, "method": "Learned potentials made this structure. NEP89 quenched the two films, and PET-MAD relaxed them, and then, with every mass set to 25 u, melted the middle of the stack at 5000 K, held it at 3200 K for 4.5 ps, cooled it to 1400 K in 9 ps and then to 100 K, and relaxed it. r²SCAN at 500 eV (PAW, Γ point, dipole correction) then relaxed it for up to 12 steps, towards 0.12 eV/Å. Atoms tagged 0 stayed where the potentials put them, and those tagged 2 moved as one body. The undoped stacks' and crystalline oxides' values were calculated beforehand in the DFT code, with the same PAW files. A threshold shift is the vacuum step of a blank, which is the same stack with a layer of HfO₂, less this stack's.", "check_against_measurements": "This method missed its check: for six elements, differences between mean shifts were 0.32 V off, where 0.25 was allowed and predicting no change gives 0.44. That supports a large change's direction, and not its size. The other quantities are unchecked. No measured shift was compared for Ge. No measured shift was compared for In.", "limits": "There is no silicon channel, gate metal or fixed charge, and the layer was put at the interface by hand. The potentials have no explicit long-range electrostatics. PET-MAD's energies favour large dipoles more than r²SCAN's do, so it probably exaggerates differences between layers. The slab's free faces can set its gap. The melt's height is fixed by an assumed volume for each oxide, which the added thickness mostly repeats.", "note": "This is one small glass. Its step scatters from glass to glass by 0.6 to 1.2 V, depending on the layer, so only the mean of many is a prediction. A state's shares are as the DFT code divides it among the atoms, and another division would give other shares.", "zero_of_the_shifts": "The blank only adds HfO₂ to HfO₂, which should shift nothing, yet its vacuum step lies 0.26 ± 0.05 V from that of the stack with no layer, for an unknown cause. So the zero of these shifts is unsure by about that much, and those from the blank were mostly more negative than the measured ones. This layer's mean shift is negative from the blank and positive from the stack with no layer, so the calculation doesn't show which way it moves a threshold.", "threshold_shift_of_all_cells_V": {"mean": -0.107, "standard_error": 0.071, "cells": 124, "mean_from_the_stack_with_no_layer": 0.168}, "r2SCAN": {"vacuum_step_hafnia_less_silica_eV": 0.643, "slab_gap_eV": 3.227, "highest_filled_state_shares": {"Si": 0.0, "O": 0.94, "Hf": 0.05, "Ge": 0.0, "In": 0.0}, "lowest_empty_state_shares": {"Si": 0.05, "O": 0.59, "Hf": 0.06, "Ge": 0.15, "In": 0.16}, "threshold_shift_V": -1.039, "largest_force_left_eV_per_angstrom": 0.075, "dopants": {"Ge": {"effective_coordination_number": 3.96, "oxygen_bond_angstrom": 1.764, "share_of_its_oxygens_on_Si": 0.39, "share_of_its_oxygens_on_Hf": 0.61}, "In": {"effective_coordination_number": 4.15, "oxygen_bond_angstrom": 2.084, "share_of_its_oxygens_on_Si": 0.11, "share_of_its_oxygens_on_Hf": 0.78}}, "Si_O_Si_bridges": 41, "oxygens_on_one_Si": 14, "O_O_bonds": 0}, "structure_from_the_learned_potentials": {"cell_angstrom": [10.5, 10.5, 30.0], "elements": "Si O O Si Si Si Si O O Si Si O Si O O O O O O Si O O Si O O O O Si O Si O Si O O O O O O Si O O O Si O Si O Si Si O Si O Si Si O O Si O O O O O O O Si O Si O O O O O O O O O O Hf O O O O O O Hf Hf O Hf Hf Hf Hf O Hf O O Hf Hf Hf O O O O O O Hf Hf O O O O O O O Hf O O Hf O O O O O Hf O Hf O O O O O O O Hf O Hf O Hf Hf O O O Hf O Hf Hf O O Ge Ge O O O O In O O O O Ge O In O O Ge Ge O O Ge", "tags": "11100111110010101000110110011010100010101011100001110010100110110111010111121121121111111211121121112122112111212211122121112212122112112111221111111111111111111111111", "positions_angstrom": [[0.016, 2.959, 12.261], [4.231, 4.36, 10.655], [4.694, 9.434, 12.582], [3.596, 3.694, 6.584], [5.059, 10.08, 8.404], [7.26, 4.643, 12.034], [3.263, 9.608, 13.293], [9.249, 2.06, 12.654], [1.402, 3.843, 16.112], [9.554, 8.878, 13.803], [6.963, 6.134, 8.172], [6.933, 4.547, 8.462], [10.272, 9.09, 10.771], [4.485, 0.013, 5.194], [5.813, 4.313, 12.725], [4.47, 0.942, 7.708], [1.139, 2.077, 11.53], [0.477, 1.61, 7.851], [4.698, 9.013, 7.257], [1.615, 8.083, 7.043], [3.492, 5.551, 12.945], [10.27, 5.865, 9.288], [4.222, 6.594, 6.537], [10.252, 4.166, 11.204], [7.636, 3.646, 10.83], [10.227, 4.294, 7.194], [6.672, 10.283, 8.571], [5.028, 8.852, 11.118], [3.515, 2.868, 12.663], [5.058, 1.201, 6.191], [8.708, 7.457, 13.612], [3.952, 9.093, 5.793], [10.092, 10.333, 9.727], [4.401, 7.62, 5.257], [2.312, 8.982, 5.834], [0.42, 6.954, 6.971], [4.119, 7.499, 10.833], [8.428, 6.353, 7.469], [4.248, 3.112, 9.592], [5.656, 6.439, 7.28], [1.273, 8.452, 10.511], [4.059, 3.789, 8.132], [2.695, 1.789, 11.737], [3.328, 1.922, 10.238], [7.128, 3.212, 9.35], [4.502, 2.638, 5.74], [7.608, 0.792, 7.672], [0.862, 3.185, 7.668], [8.03, 2.126, 8.543], [7.573, 7.521, 10.715], [3.087, 1.64, 15.673], [0.713, 4.865, 10.124], [9.959, 5.845, 7.71], [2.048, 3.235, 6.568], [9.082, 8.01, 10.51], [10.395, 0.1, 8.105], [6.85, 7.209, 9.324], [1.39, 3.783, 9.095], [3.802, 5.15, 5.936], [4.542, 9.799, 9.896], [2.628, 0.336, 12.483], [8.996, 0.065, 7.243], [4.234, 4.334, 15.715], [4.241, 4.276, 12.279], [0.916, 9.347, 7.844], [0.203, 3.875, 15.053], [5.728, 2.466, 9.606], [6.617, 8.681, 11.286], [6.688, 1.162, 6.356], [1.841, 5.755, 10.884], [2.917, 7.122, 7.452], [7.361, 6.172, 11.564], [3.89, 10.372, 20.678], [0.996, 2.04, 18.069], [9.29, 7.234, 17.261], [6.781, 0.277, 24.806], [0.79, 4.325, 18.342], [6.704, 2.15, 14.709], [8.711, 6.053, 23.166], [0.874, 8.281, 20.114], [6.289, 1.399, 19.805], [9.975, 4.013, 22.425], [4.772, 8.332, 19.133], [8.338, 4.26, 19.216], [3.445, 6.163, 17.045], [9.408, 10.074, 19.982], [9.918, 0.828, 18.458], [5.524, 6.582, 20.011], [0.241, 2.401, 21.49], [5.309, 5.853, 23.675], [9.149, 7.584, 21.041], [5.658, 2.302, 21.82], [2.706, 8.073, 17.49], [3.622, 9.445, 23.634], [5.809, 9.899, 19.944], [10.377, 5.95, 21.853], [7.648, 7.631, 22.46], [3.997, 2.534, 20.605], [7.338, 5.668, 15.567], [7.534, 8.891, 18.534], [6.694, 4.855, 24.65], [8.59, 10.056, 14.309], [0.414, 7.554, 22.93], [5.541, 9.896, 23.615], [2.779, 8.767, 19.532], [6.502, 8.366, 20.951], [7.455, 2.72, 22.716], [6.246, 6.094, 21.893], [9.439, 4.156, 17.645], [3.42, 7.785, 21.228], [2.033, 2.516, 22.551], [3.256, 9.478, 14.855], [2.786, 0.588, 22.378], [6.107, 7.924, 23.786], [10.025, 5.256, 19.912], [9.502, 8.177, 19.104], [4.556, 6.931, 15.341], [6.427, 0.309, 21.998], [4.667, 4.14, 22.652], [6.85, 3.453, 17.665], [3.555, 6.585, 24.178], [3.072, 4.26, 21.452], [5.35, 6.234, 17.779], [0.739, 7.758, 16.581], [8.59, 9.311, 23.077], [9.934, 0.845, 22.521], [1.398, 0.804, 20.607], [8.946, 2.44, 24.755], [2.56, 8.016, 12.949], [1.882, 5.679, 22.143], [4.502, 1.331, 23.202], [8.489, 1.514, 14.4], [1.554, 3.491, 20.132], [8.223, 0.969, 23.636], [5.644, 10.481, 17.594], [10.254, 9.347, 21.84], [8.348, 4.096, 23.851], [8.429, 0.69, 17.033], [9.379, 2.42, 19.818], [6.358, 3.852, 20.136], [2.505, 7.712, 22.933], [1.5, 9.643, 22.682], [2.642, 1.719, 19.278], [7.178, 6.96, 17.168], [7.506, 6.204, 19.112], [2.776, 10.461, 18.343], [7.218, 9.922, 17.079], [3.297, 6.758, 14.201], [10.164, 9.382, 12.36], [2.05, 6.498, 15.379], [1.256, 6.167, 17.807], [0.099, 9.411, 17.755], [6.231, 3.823, 15.682], [0.736, 3.645, 13.546], [2.914, 4.25, 17.886], [3.941, 5.432, 20.103], [8.296, 4.562, 13.286], [3.105, 3.168, 16.437], [6.956, 8.582, 16.017], [3.816, 10.429, 16.562], [9.658, 2.707, 15.397], [10.11, 5.419, 15.128], [5.72, 2.771, 18.843], [2.422, 7.344, 11.193], [4.304, 2.233, 17.951], [0.226, 8.572, 14.848], [8.636, 5.9, 14.367]]}, "structure_after_r2SCAN": {"cell_angstrom": [10.5, 10.5, 30.0], "elements": "Si O O Si Si Si Si O O Si Si O Si O O O O O O Si O O Si O O O O Si O Si O Si O O O O O O Si O O O Si O Si O Si Si O Si O Si Si O O Si O O O O O O O Si O Si O O O O O O O O O O Hf O O O O O O Hf Hf O Hf Hf Hf Hf O Hf O O Hf Hf Hf O O O O O O Hf Hf O O O O O O O Hf O O Hf O O O O O Hf O Hf O O O O O O O Hf O Hf O Hf Hf O O O Hf O Hf Hf O O Ge Ge O O O O In O O O O Ge O In O O Ge Ge O O Ge", "tags": "11100111110010101000110110011010100010101011100001110010100110110111010111121121121111111211121121112122112111212211122121112212122112112111221111111111111111111111111", "positions_angstrom": [[0.052, 3.024, 12.339], [4.23, 4.39, 10.655], [4.713, 9.454, 12.598], [3.596, 3.694, 6.584], [5.059, 10.08, 8.404], [7.277, 4.685, 12.058], [3.273, 9.662, 13.292], [9.292, 2.17, 12.815], [1.545, 4.061, 16.128], [9.62, 8.998, 13.804], [6.963, 6.134, 8.172], [6.933, 4.547, 8.462], [10.297, 9.113, 10.773], [4.485, 0.013, 5.194], [5.818, 4.355, 12.716], [4.47, 0.942, 7.708], [1.138, 2.12, 11.568], [0.477, 1.61, 7.851], [4.698, 9.013, 7.257], [1.615, 8.083, 7.043], [3.491, 5.574, 12.961], [10.272, 5.861, 9.286], [4.222, 6.594, 6.537], [10.276, 4.206, 11.243], [7.647, 3.681, 10.843], [10.227, 4.294, 7.194], [6.672, 10.283, 8.571], [5.036, 8.874, 11.134], [3.536, 2.88, 12.647], [5.058, 1.201, 6.191], [8.793, 7.57, 13.6], [3.952, 9.093, 5.793], [10.104, 10.346, 9.718], [4.401, 7.62, 5.257], [2.312, 8.982, 5.834], [0.42, 6.954, 6.971], [4.131, 7.519, 10.849], [8.428, 6.353, 7.469], [4.252, 3.136, 9.604], [5.656, 6.439, 7.28], [1.289, 8.458, 10.498], [4.059, 3.789, 8.132], [2.694, 1.813, 11.725], [3.312, 1.953, 10.217], [7.138, 3.222, 9.37], [4.502, 2.638, 5.74], [7.608, 0.792, 7.672], [0.862, 3.185, 7.668], [8.03, 2.126, 8.543], [7.587, 7.55, 10.716], [3.195, 1.82, 15.828], [0.723, 4.876, 10.136], [9.959, 5.845, 7.71], [2.048, 3.235, 6.568], [9.098, 8.037, 10.524], [10.395, 0.1, 8.105], [6.873, 7.213, 9.321], [1.39, 3.783, 9.095], [3.802, 5.15, 5.936], [4.544, 9.808, 9.896], [2.646, 0.336, 12.397], [8.996, 0.065, 7.243], [4.358, 4.543, 15.756], [4.247, 4.301, 12.284], [0.916, 9.347, 7.844], [0.331, 4.007, 15.091], [5.731, 2.486, 9.619], [6.627, 8.713, 11.267], [6.688, 1.162, 6.356], [1.855, 5.78, 10.874], [2.917, 7.122, 7.452], [7.374, 6.21, 11.571], [4.008, 10.628, 20.742], [1.106, 2.318, 18.138], [9.44, 7.514, 17.301], [6.899, 0.573, 24.863], [0.923, 4.65, 18.397], [6.808, 2.317, 14.817], [8.829, 6.35, 23.223], [0.987, 8.586, 20.156], [6.408, 1.688, 19.857], [10.093, 4.309, 22.482], [4.887, 8.603, 19.187], [8.484, 4.542, 19.258], [3.583, 6.425, 17.069], [9.557, 10.392, 20.008], [10.02, 1.126, 18.466], [5.669, 6.848, 20.061], [0.367, 2.699, 21.556], [5.427, 6.15, 23.733], [9.269, 7.883, 21.089], [5.763, 2.609, 21.899], [2.886, 8.408, 17.445], [3.74, 9.741, 23.691], [5.924, 10.182, 20.01], [10.495, 6.252, 21.923], [7.766, 7.928, 22.517], [4.101, 2.802, 20.695], [7.462, 5.872, 15.609], [7.652, 9.209, 18.595], [6.811, 5.151, 24.707], [8.66, 10.179, 14.287], [0.531, 7.85, 22.987], [5.659, 10.192, 23.673], [2.914, 9.047, 19.607], [6.627, 8.648, 20.998], [7.573, 3.016, 22.774], [6.369, 6.383, 21.944], [9.576, 4.466, 17.678], [3.543, 8.075, 21.296], [2.151, 2.813, 22.608], [3.227, 9.677, 14.848], [2.903, 0.884, 22.436], [6.225, 8.22, 23.843], [10.154, 5.548, 19.963], [9.607, 8.474, 19.155], [4.648, 7.115, 15.273], [6.545, 0.605, 22.056], [4.785, 4.436, 22.71], [7.005, 3.719, 17.719], [3.673, 6.881, 24.235], [3.187, 4.56, 21.51], [5.482, 6.52, 17.79], [0.868, 8.061, 16.624], [8.708, 9.607, 23.134], [10.052, 1.141, 22.578], [1.542, 1.115, 20.691], [9.064, 2.737, 24.812], [2.58, 8.054, 12.961], [2.0, 5.976, 22.201], [4.62, 1.627, 23.26], [8.58, 1.622, 14.604], [1.679, 3.792, 20.182], [8.341, 1.265, 23.694], [5.699, 10.742, 17.624], [10.377, 9.653, 21.899], [8.466, 4.392, 23.908], [8.521, 0.914, 16.976], [9.497, 2.714, 19.849], [6.479, 4.184, 20.176], [2.623, 8.008, 22.991], [1.618, 9.94, 22.739], [2.764, 2.012, 19.335], [7.326, 7.196, 17.184], [7.657, 6.509, 19.134], [2.888, 10.743, 18.442], [7.266, 10.174, 17.125], [3.351, 6.805, 14.209], [10.226, 9.453, 12.344], [2.138, 6.683, 15.441], [1.428, 6.504, 17.889], [0.221, 9.712, 17.772], [6.35, 4.027, 15.74], [0.832, 3.731, 13.574], [3.013, 4.541, 17.915], [4.066, 5.722, 20.148], [8.291, 4.659, 13.328], [3.236, 3.385, 16.514], [7.038, 8.816, 16.074], [3.839, 10.506, 16.624], [9.818, 2.836, 15.504], [10.205, 5.533, 15.081], [5.863, 3.072, 18.908], [2.434, 7.369, 11.218], [4.433, 2.566, 18.039], [0.301, 8.73, 14.848], [8.721, 6.017, 14.36]]}, "run_times": ["melt and quench of 2 cells with the learned potential PET-MAD, 64 runs (167 atoms): 2,345 to 8,513 s each on 4 vCPUs (AMD EPYC, Intel Xeon).", "r²SCAN relaxation, 126 runs (167 atoms): 116 to 744 s each on 16 vCPUs (AMD EPYC, Intel Xeon).", "HSE06 single point, 4 runs (167 atoms): 436 to 985 s each on 16 vCPUs (AMD EPYC, Intel Xeon).", "r²SCAN relaxation (167 atoms): 988 s on 16 vCPUs (Intel Xeon)."]}